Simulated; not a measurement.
{"formula": "BaYCuCoO5", "space_group": "P4mm", "property": "magnetic ordering temperature, exchange couplings and magnons", "method": {"name": "r²SCAN linear response, with a classical Monte Carlo", "program": "The DFT code and UppASD 6.0.2"}, "notes": ["The spins are turned slightly, with all the electrons free to relax, and the energy is mapped on E = −Σ J e·e over pairs of unit vectors, so a positive J favours parallel spins.", "The magnons are from linear spin-wave theory without anisotropy.", "The response leaves out the U with which the crystal was relaxed.", "The Curie–Weiss temperature is much rougher than an ordering temperature, and can have the wrong sign where couplings compete.", "A coupling's neighbours are the number of such pairs that an atom of its first site has, on average.", "An element's sites are numbered as they come in the structure.", "The remaining notes are on the crystal's structure and ground state.", "In our tests on ten oxides and oxychlorides of divalent Cu, the gap in r²SCAN with a U missed measured ones by 0.4 eV on average, and was from 1.0 too narrow to 0.4 too wide.", "r²SCAN+U can choose the wrong magnetic order, or give one to a crystal that really has none.", "Where Cu is beyond divalent, the gap and the moments can be false: r²SCAN with a U gave both to LaCuO₃, whose films are paramagnetic metals (Wang et al., arXiv:2504.07369, 2025)."], "structure": {"cell": {"a": 3.869, "c": 7.636}, "sites": [["Ba", "1a", 0, 0, 0], ["Y", "1a", 0, 0, 0.4768], ["Cu", "1b", 0.5, 0.5, 0.2621], ["Co", "1b", 0.5, 0.5, 0.7216], ["O", "1b", 0.5, 0.5, 0.9545], ["O", "2c", 0.5, 0, 0.2834], ["O", "2c", 0.5, 0, 0.653]], "relaxed_in": "r²SCAN+U (U = 3 eV on Cu and 2.3 eV on Co)", "starting_structure": "a calculated one from the Alexandria database"}, "values": {"neel_temperature_K": 470, "mean_field_temperature_K": 869, "curie_weiss_temperature_K": -940, "model_keeps_the_order": true, "magnon_bandwidth_meV": 477, "fastest_magnon_speed_km_per_s": 63, "slowest_magnon_speed_km_per_s": 23, "mean_spins_with_what_they_induce_μB": {"Cu": 0.66, "Co": 3.6}, "chief_couplings": [{"pair": "Cu–Co", "distance_Å": 3.51, "neighbours": 1, "spins": "opposed", "J_meV": 1.0}, {"pair": "Cu–Co", "distance_Å": 4.13, "neighbours": 1, "spins": "parallel", "J_meV": 9.9}, {"pair": "Cu–Cu", "distance_Å": 3.87, "neighbours": 4, "spins": "opposed", "J_meV": -21.5}, {"pair": "Cu–Cu", "distance_Å": 5.47, "neighbours": 4, "spins": "parallel", "J_meV": 6.2}, {"pair": "Cu–Cu", "distance_Å": 7.74, "neighbours": 4, "spins": "parallel", "J_meV": -5.2}, {"pair": "Co–Co", "distance_Å": 3.87, "neighbours": 4, "spins": "opposed", "J_meV": -58.2}, {"pair": "Co–Co", "distance_Å": 5.47, "neighbours": 4, "spins": "parallel", "J_meV": -2.8}]}, "ground_state": {"method": "r²SCAN+U", "program": "dft", "energy_above_hull_meV_per_atom": 0, "magnetic_order": "antiferromagnetic"}, "notes_on_the_results": {"notes": ["In this calculation it is an insulator. The moment on O1 (0.36 μB) counts as induced, and not as a spin. Induced moments are by Hirshfeld's partitioning.", "All of one atom's couplings add up to: Cu +115, Co +235 meV. In such a sum each counts as positive where it favours this order. The model fades them out between 7 and 14 Å, and each sum is of the faded ones, though the chief couplings are given whole. In the model, parallel spins lie 167 meV per spin above this order, with the structure held.", "In the model this order is stable against every small turn, so no spiral, canting or other order lies lower.", "The response is on a k-mesh of 147 points, with a smearing of 0.05 eV.", "With the same couplings, quantum spins that all had one S would have mean-field and Curie–Weiss temperatures (S + 1)/S times as large as these classical ones. But the model's moments differ in size, and if the real spins do too, no such factor holds.", "On Cu, r²SCAN's magnons are probably too high, as Sr₂CuO₂Cl₂'s are by nearly half."]}, "run_times": {"this_property": ["r²SCAN single point (18 atoms, 75 k-points, spin-polarised, light settings): 25 s on 4 vCPUs (AMD EPYC).", "r²SCAN single point with exchange couplings (18 atoms, 147 k-points, spin-polarised): 5.0 min on 16 vCPUs (Intel Xeon).", "UppASD, classical Heisenberg Monte Carlo temperature scan with the model's ground state and spin waves (4 spins and 396 couplings per cell, supercells of some thousands of spins): 7.1 min on 2 vCPUs (AMD EPYC).", "Together these used 97 vCPU-minutes."]}}